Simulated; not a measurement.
{"formula": "Ba2MgSbAs", "space_group": "Cmc2_1", "property": "electric field gradients and quadrupole couplings", "method": {"name": "r²SCAN+rVV10", "program": "dft", "known_error": "In our tests on 74 crystals, 83 quadrupole couplings of various elements lay typically 10% from the measured ones, and within 25% four times in five, though small ones can be far off."}, "notes": ["The gradients are for atoms at rest. Vzz is the tensor's principal value of largest size. A coupling is the size of eQVzz/h, for the isotope's tabulated quadrupole moment Q (Stone, IAEA, INDC(NDS)-0833, 2021). A site's number counts its element's sites in the structure's order.", "Spin–orbit coupling is left out, which can move the gradients at and beside Sb. In our tests it moved some heavy elements' by next to nothing, and Bi's in Bi₂Se₃ by over half.", "The remaining notes are on the crystal's structure and ground state.", "Without spin–orbit coupling, a narrow gap in r²SCAN+rVV10 of a compound of Sb, Te, Hg or Tl can be too wide as well as too narrow.", "With spin–orbit coupling a gap in r²SCAN+rVV10 is usually too narrow, so it needn't be nearer the real one than the gap without."], "values": {"sites": {"Ba1": {"Vzz_1e21_V_per_m2": 8.78, "asymmetry": 0.38, "isotope": "137Ba", "quadrupole_coupling_size_MHz": 50.1, "highest_NQR_line_MHz": 25.6}, "Ba2": {"Vzz_1e21_V_per_m2": 9.35, "asymmetry": 0.31, "isotope": "137Ba", "quadrupole_coupling_size_MHz": 53.4, "highest_NQR_line_MHz": 27.1}, "Mg": {"Vzz_1e21_V_per_m2": 0.8, "asymmetry": 0.54, "isotope": "25Mg", "quadrupole_coupling_size_MHz": 3.87, "highest_NQR_line_MHz": 1.1}, "Sb": {"Vzz_1e21_V_per_m2": -8.72, "asymmetry": 0.14, "isotope": "121Sb", "quadrupole_coupling_size_MHz": 114, "highest_NQR_line_MHz": 34.2}, "As": {"Vzz_1e21_V_per_m2": 8.72, "asymmetry": 0.6, "Vzz_axis": "towards a neighbouring Mg", "isotope": "75As", "quadrupole_coupling_size_MHz": 65.6, "highest_NQR_line_MHz": 34.7}}}, "structure": {"cell": {"a": 4.781, "b": 18.314, "c": 7.948}, "sites": [["Ba", "4a", 0, 0.0312, 0], ["Ba", "4a", 0, 0.1958, 0.2936], ["Mg", "4a", 0, 0.4087, 0.1375], ["Sb", "4a", 0, 0.1695, 0.723], ["As", "4a", 0, 0.4449, 0.7957]], "relaxed_in": "r²SCAN+rVV10", "starting_structure": "a calculated one from the Open Quantum Materials Database"}, "ground_state": {"method": "r²SCAN+rVV10", "program": "dft", "energy_above_hull_meV_per_atom": 30, "magnetic_order": "none"}, "notes_on_the_results": {"notes": ["By Löwdin's projections, As's p orbital along the axis of Vzz holds 1.40 electrons, and the two across it 1.42 each on average. These counts move charge from anions to cations, so they compare only between sites with like neighbours, and to about 0.03 electron. In our tests an imbalance of under 0.2 electron followed the gradient poorly."]}, "run_times": {"this_property": ["r²SCAN+rVV10 single point with electric field gradients (10 atoms, 144 k-points): 39 s on 4 vCPUs (AMD EPYC).", "r²SCAN+rVV10 single point (10 atoms, 144 k-points): 51 s on 4 vCPUs (AMD EPYC).", "Together these used 6.0 vCPU-minutes."]}}